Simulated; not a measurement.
{"formula": "Ta2NiSe5", "space_group": "Cmcm", "property": "surface energy and work function", "of": {"face": "(0 4 1)", "termination": "Se (out of 3 Se), with Se at 0.70 Å, half a plane of Ta at 1.67 Å, Ni at 1.87 Å, Se at 2.10 Å, Ta at 2.55 Å, 3 Se at 3.13 Å, 2 Se (out of 3 Se) at 3.40 Å and Se at 3.87 Å beneath it as cut"}, "method": {"name": "r²SCAN+rVV10 on a slab", "program": "dft", "known_error": "In our r²SCAN tests, work functions were 0.2 eV too low on average and up to 0.7 (37 faces of 16 crystals), and five elements' mean surface energies within 21% of measurement; compounds' are untested."}, "notes": ["The surface stress is rough: in our test on one face of a metal, it went from 0.8 to 1.9 N/m with the mesh and the thickness.", "Layers, chains or molecules can stay where the learned potential left them, with forces under the limit, so the outer atoms' moves are unsure.", "The cut isn't flat, but goes round some atoms.", "The cut breaks 1.8 Ta–Se (2.68 Å) bonds per nm², for the two new faces together.", "The slab is bare and stoichiometric. A learned potential (PET-OMat) chose its cut and starting positions, from which r²SCAN+rVV10 relaxed it. A reconstruction may have been missed, and no other thickness was tried.", "The values leave out spin–orbit coupling."], "caution": "The crystal's structure or ground state is in some doubt; see the notes after the results.", "values": {"surface_energy_J_per_m2": 0.27, "work_function_eV": 5.15, "tensile_surface_stress_averaged_over_directions_N_per_m": 0.2, "outer_atoms_move_out_from_slab_middle_A": {"Se": -0.28}}, "structure": {"cell": {"a": 3.497, "b": 12.941, "c": 15.649}, "sites": [["Ni", "4c", 0, 0.2035, 0.25], ["Ta", "8f", 0, 0.2777, 0.611], ["Se", "4c", 0, 0.8265, 0.25], ["Se", "8f", 0, 0.0834, 0.1393], ["Se", "8f", 0, 0.3532, 0.0487]], "relaxed_in": "r²SCAN+rVV10", "starting_structure": "a calculated one from the Materials Project", "slab": {"atoms": 64, "thickness_A": 12.7, "surface_cell": {"a": 3.5, "b": 32.01, "gamma": 86.9}}}, "ground_state": {"method": "r²SCAN+rVV10", "program": "dft", "energy_above_hull_meV_per_atom": 0, "magnetic_order": "none"}, "notes_on_the_results": {"notes": ["The remaining notes are on the crystal's structure and ground state.", "The ground state's bands, in r²SCAN+rVV10, touch or overlap only slightly, and that functional can close a real gap."]}, "run_times": {"this_property": ["The learned potential PET-OMat, first guess at the structure, which DFT may not use (16 atoms): 16 s on 4 vCPUs (AMD EPYC).", "The learned potential PET-OMat, screening and relaxations of candidate slabs, 3 runs (at most 112 atoms): from 65 s (1 face) to 6.1 min (14 faces) on 16 vCPUs (AMD EPYC), summing to 8.9 min.", "r²SCAN+rVV10 relaxation in a fixed cell, 3 runs (cell with vacuum): from 35 s (32 atoms, 33 k-points, 4 steps) to 5.2 min (64 atoms, 22 k-points, 8 steps) on 16 vCPUs (AMD EPYC), summing to 7.3 min.", "r²SCAN+rVV10 single point, 3 runs (cell with vacuum): from 46 s (32 atoms, 64 k-points) to 2.5 min (64 atoms, 32 k-points) on 16 vCPUs (AMD EPYC), summing to 4.3 min.", "r²SCAN+rVV10 single point (16 atoms, 704 k-points): 2.5 min on 4 vCPUs (AMD EPYC).", "r²SCAN+rVV10 single point (16 atoms, 704 k-points): 5 s on one H100 GPU.", "r²SCAN+rVV10 single point (16 atoms, 672 k-points): 87 s on 16 vCPUs (AMD EPYC).", "Together these used 6.0 vCPU-hours and 5 s of an H100.", "These runs were for 3 cuts of its faces together."]}}